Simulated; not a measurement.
{"material": "amorphous N₂₇Si₂₇C₂₆H₂₀ at 2.617 g/cm³", "family": "covalent amorphous films", "design": {"base": "Si", "second": "H", "second_percent": 20, "third": "N", "third_percent": 27, "fourth": "C", "fourth_percent": 26, "packing": 94}, "nominal_atomic_percent": {"C": 26.0, "H": 20.0, "N": 27.0, "Si": 27.0}, "method": "One cell of this glass, which learned potentials quenched from the melt and DFT then relaxed. One cell's values scatter about the glass's. Springs hindered gas molecules from forming while it was hot, and where there is Si they also hinder any O from bonding to C or H. The density is an input. So fast a quench leaves far more dangling bonds than a real film has, and the composition may really crystallise or unmix. VASP then calculated the cells in r²SCAN+rVV10 at one k-point, without spin. A cell counts as relaxed if no force is over 0.15 eV/Å. A learned potential proposes how the ions follow a strain or a field, and directions in which it slides are pinned. That can leave one cell's modulus a fifth too high. The moduli are Voigt's averages, an upper bound. Neighbours are counted within 0.4 Å of the sum of their covalent radii but not across four-membered rings, and their means are over the atoms other than hydrogen. The mean bond length averages each kind of bond's median, and leaves out bonds to hydrogen. The formation energy is from the elements' crystals and molecules, whose runs had their own cutoff and k-meshes, with no correction. The electrons' responses are plain r²SCAN's. The spectrum is of independent electrons on a finer mesh, with the empty bands raised by HSE06's shift. The index is at 633 nm, from ε∞ in a finite field, with that spectrum's dispersion. A defect's absorption can pull a cell's index below √ε∞.", "check_against_measurements": {"summary": "Against measurements on deposited films, at their measured densities, this method's mean error, and its root-mean-square error in a change, were: Young's modulus 15% high and 31% (9 cases, and 4 with no value); index 31% high and 76% (10 cases, and 7 with no value); dielectric constant κ 4% low and 23% (13 cases, and 1 with no value). Over amorphous materials of all sorts, they were 1% high and 2% for 50 bond lengths, and 1% high and 13% for 53 coordination numbers. The index did no better than predicting no change. No formation energy or thermal conductivity was compared.", "properties": {"Young's modulus": {"bar": "missed, with an error in a change of 31%, against a bar of 22% and 143% for predicting no change", "least_change_taken_as_resolved": "37%"}, "dielectric constant κ": {"bar": "missed, with an error in a change of 23%, against a bar of 15% and 40% for predicting no change", "least_change_taken_as_resolved": "27%"}, "mean bond length": {"bar": "missed, with an error in a change of 2.7% among films, against a bar of 2% and 22% for predicting no change", "least_change_taken_as_resolved": "4%"}, "mean coordination number": {"bar": "missed, with an error in a change of 13% (15% among films), against a bar of 10% and 69% for predicting no change", "least_change_taken_as_resolved": "17%"}}, "failed": {"refractive index": "an error in a change of 76%, against a bar of 3.5% and 18% for predicting no change"}}, "atoms_in_the_cell": {"C": 30, "H": 23, "N": 31, "Si": 31}, "density_g_per_cm3": 2.617, "youngs_modulus_gpa": 217.731, "mean_coordination": 3.467, "mean_bond_length_angstrom": 1.73, "formation_energy_ev_per_atom": -0.436, "pressure_gpa": -0.002, "bulk_modulus_gpa": 145.179, "shear_modulus_gpa": 87.089, "hse06_gap_between_levels_at_gamma_ev": 1.851, "failures": ["It gave no response to a field. Its ε∞ was very uneven or far too large, as a level in the gap can make it, and is left out."], "structure_from_the_learned_potential": {"cubic_cell_side_angstrom": 10.232, "positions_angstrom": {"C": [[3.763, 9.789, 5.906], [1.629, 0.88, 7.623], [8.478, 2.142, 1.115], [1.172, 6.266, 7.436], [4.792, 8.899, 5.965], [6.704, 0.309, 9.696], [4.162, 0.298, 3.054], [7.317, 2.593, 0.235], [1.348, 0.535, 8.928], [7.526, 3.503, 6.009], [4.137, 2.738, 2.732], [9.635, 8.842, 0.81], [7.183, 2.303, 5.112], [6.222, 9.444, 3.953], [4.828, 1.464, 2.919], [8.34, 0.307, 4.158], [4.681, 3.996, 8.146], [4.5, 8.144, 2.652], [6.065, 9.437, 5.325], [4.966, 9.295, 3.174], [6.405, 1.749, 9.921], [7.889, 0.923, 5.437], [7.026, 10.12, 6.133], [7.318, 4.086, 10.205], [7.561, 0.22, 8.572], [8.884, 0.809, 8.573], [4.138, 4.658, 9.486], [7.548, 9.752, 3.403], [5.968, 9.396, 10.221], [6.979, 9.83, 7.474]], "H": [[5.699, 4.351, 7.985], [4.113, 0.527, 5.535], [4.08, 2.89, 1.647], [9.32, 0.892, 7.581], [5.111, 7.258, 2.691], [8.776, 1.15, 6.014], [5.908, 1.453, 2.821], [8.982, 1.779, 9.06], [8.69, 1.081, 0.987], [5.017, 1.407, 7.628], [0.411, 8.795, 1.251], [2.121, 6.62, 7.828], [7.261, 3.23, 7.04], [6.111, 2.123, 5.125], [3.099, 2.643, 3.034], [9.381, 0.466, 3.886], [4.041, 10.211, 8.333], [6.186, 9.139, 7.739], [7.428, 2.556, 4.076], [8.156, 2.257, 2.162], [7.415, 4.223, 9.123], [5.566, 9.7, 0.956], [1.406, 5.63, 6.583]], "N": [[9.46, 7.822, 3.727], [0.957, 8.68, 5.693], [0.952, 6.198, 2.815], [3.358, 5.401, 3.335], [3.131, 9.483, 0.36], [10.013, 5.739, 10.101], [6.312, 6.229, 6.962], [7.191, 6.173, 4.387], [8.737, 4.974, 2.384], [2.608, 3.296, 5.981], [1.662, 0.977, 4.597], [0.186, 2.883, 6.212], [3.698, 6.117, 6.096], [1.659, 1.264, 1.687], [4.077, 7.64, 8.489], [1.364, 3.725, 8.686], [5.125, 4.275, 5.059], [2.792, 6.771, 0.798], [3.442, 2.096, 9.818], [1.975, 4.058, 1.154], [9.682, 5.327, 4.999], [5.915, 4.869, 2.28], [0.685, 3.376, 3.43], [9.685, 2.981, 0.85], [8.978, 4.979, 7.706], [0.045, 8.329, 8.584], [7.885, 7.228, 9.224], [8.786, 7.438, 6.498], [5.53, 6.542, 0.188], [1.793, 8.897, 2.796], [7.451, 7.337, 1.778]], "Si": [[5.723, 4.888, 0.526], [3.974, 6.46, 9.76], [9.225, 4.132, 6.201], [3.925, 4.338, 6.327], [0.909, 2.831, 1.789], [2.98, 8.299, 1.63], [2.422, 0.831, 0.158], [9.0, 4.593, 0.732], [9.508, 7.399, 9.843], [1.886, 10.084, 5.998], [0.278, 5.133, 8.546], [10.062, 9.812, 9.385], [4.265, 9.17, 9.304], [4.709, 4.34, 3.398], [8.558, 8.522, 2.384], [3.029, 6.566, 4.57], [7.285, 5.85, 2.699], [1.025, 7.754, 3.891], [10.134, 4.974, 3.406], [1.301, 2.669, 4.874], [0.217, 7.774, 6.964], [2.66, 3.661, 9.866], [8.729, 6.819, 4.912], [2.264, 5.57, 1.955], [4.77, 7.214, 6.909], [6.751, 7.666, 0.218], [2.249, 0.323, 3.081], [1.542, 2.744, 7.298], [7.907, 6.491, 7.663], [6.529, 5.084, 5.581], [4.889, 2.241, 8.827]]}}, "structure_relaxed_by_dft": {"cubic_cell_side_angstrom": 10.232, "positions_angstrom": {"C": [[3.757, 9.811, 5.911], [1.629, 0.876, 7.638], [8.496, 2.144, 1.128], [1.184, 6.257, 7.429], [4.788, 8.911, 5.962], [6.722, 0.309, 9.675], [4.159, 0.308, 3.05], [7.328, 2.597, 0.253], [1.304, 0.552, 8.944], [7.523, 3.49, 6.033], [4.14, 2.743, 2.737], [9.618, 8.859, 0.806], [7.158, 2.292, 5.14], [6.206, 9.447, 3.959], [4.835, 1.466, 2.892], [8.328, 0.353, 4.111], [4.688, 3.988, 8.156], [4.49, 8.166, 2.611], [6.07, 9.432, 5.324], [4.956, 9.301, 3.169], [6.422, 1.743, 9.953], [7.898, 0.924, 5.43], [7.069, 10.085, 6.139], [7.332, 4.088, 10.202], [7.581, 0.199, 8.584], [8.882, 0.845, 8.553], [4.121, 4.66, 9.472], [7.529, 9.789, 3.373], [5.926, 9.389, 10.186], [7.061, 9.742, 7.463]], "H": [[5.696, 4.377, 7.999], [4.104, 0.54, 5.506], [4.063, 2.935, 1.658], [9.322, 0.935, 7.562], [5.097, 7.274, 2.645], [8.802, 1.155, 5.986], [5.919, 1.455, 2.797], [8.99, 1.808, 9.06], [8.716, 1.083, 0.993], [5.009, 1.38, 7.643], [0.398, 8.832, 1.241], [2.123, 6.638, 7.827], [7.252, 3.245, 7.072], [6.083, 2.104, 5.183], [3.111, 2.656, 3.078], [9.366, 0.531, 3.821], [4.06, 10.215, 8.311], [6.306, 9.003, 7.722], [7.367, 2.559, 4.094], [8.176, 2.264, 2.177], [7.463, 4.222, 9.123], [5.58, 9.688, 0.95], [1.421, 5.602, 6.59]], "N": [[9.445, 7.814, 3.718], [0.944, 8.644, 5.666], [0.969, 6.19, 2.856], [3.385, 5.412, 3.332], [3.073, 9.491, 0.326], [10.021, 5.742, 10.106], [6.306, 6.228, 6.966], [7.183, 6.169, 4.389], [8.748, 4.984, 2.389], [2.624, 3.294, 5.973], [1.646, 0.97, 4.597], [0.212, 2.89, 6.229], [3.706, 6.098, 6.101], [1.65, 1.273, 1.701], [4.063, 7.64, 8.478], [1.368, 3.737, 8.688], [5.144, 4.267, 5.06], [2.775, 6.77, 0.794], [3.439, 2.101, 9.827], [1.975, 4.065, 1.165], [9.666, 5.318, 5.012], [5.932, 4.86, 2.281], [0.684, 3.373, 3.443], [9.698, 2.987, 0.855], [8.979, 4.974, 7.72], [0.049, 8.302, 8.576], [7.877, 7.214, 9.234], [8.784, 7.409, 6.502], [5.516, 6.542, 0.188], [1.78, 8.909, 2.789], [7.445, 7.334, 1.773]], "Si": [[5.735, 4.887, 0.526], [3.962, 6.461, 9.755], [9.227, 4.113, 6.215], [3.947, 4.318, 6.328], [0.912, 2.836, 1.802], [2.957, 8.314, 1.605], [2.39, 0.856, 0.158], [9.006, 4.598, 0.734], [9.504, 7.399, 9.851], [1.855, 10.071, 6.005], [0.284, 5.134, 8.548], [10.05, 9.797, 9.359], [4.253, 9.177, 9.296], [4.731, 4.34, 3.401], [8.54, 8.536, 2.381], [3.02, 6.549, 4.582], [7.291, 5.855, 2.702], [1.004, 7.778, 3.887], [10.131, 4.968, 3.426], [1.31, 2.665, 4.884], [0.212, 7.748, 6.959], [2.65, 3.666, 9.869], [8.717, 6.82, 4.912], [2.272, 5.571, 1.964], [4.766, 7.216, 6.905], [6.731, 7.676, 0.215], [2.241, 0.337, 3.084], [1.581, 2.733, 7.316], [7.903, 6.477, 7.675], [6.538, 5.084, 5.592], [4.898, 2.226, 8.844]]}}, "run_times": ["melt and quenches on learned NEPs in LAMMPS, and an anneal on PET-MAD-S 1.6, 6 runs (114 to 115 atoms): 3,246 to 4,299 s each on 4 vCPUs (Intel Xeon).", "r²SCAN+rVV10 relaxation in VASP, 6 runs (114 to 115 atoms): 468 to 993 s each on 16 vCPUs (AMD EPYC, Intel Xeon).", "r²SCAN response to a field in VASP, with no result, 2 runs: 67 to 96 s each on 16 vCPUs (AMD EPYC).", "r²SCAN+rVV10 elastic constants in VASP, 6 runs (114 to 115 atoms): 611 to 1,138 s each on 16 vCPUs (AMD EPYC, Intel Xeon).", "HSE06 levels in VASP, 4 runs (115 atoms): 116 to 723 s each on 16 vCPUs (AMD EPYC, Intel Xeon).", "r²SCAN optical spectrum in VASP, 4 runs (115 atoms): 363 to 844 s each on 16 vCPUs (AMD EPYC, Intel Xeon).", "r²SCAN response to a field in VASP, 2 runs (115 atoms): 499 to 716 s each on 16 vCPUs (Intel Xeon).", "r²SCAN response to a field in VASP (again, by damped steps, as the Born charges had missed their sum rule) (115 atoms): 3,501 s on 16 vCPUs (AMD EPYC).", "r²SCAN+rVV10 force constants in VASP, 2 runs (115 atoms): 657 to 735 s each on 16 vCPUs (AMD EPYC)."]}